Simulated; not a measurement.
{"formula": "BaCu2SnSeS3", "space_group": "P1", "property": "large polarons", "method": {"name": "r²SCAN+rVV10, by Fröhlich's model and Feynman's solution of it, from the band masses, the Born charges and the vibrations at Γ, with the response to a field in r²SCAN", "program": "dft", "known_error": "In our tests on six simple semiconductors and halides, the electrons' coupling lay within 20% of the value that follows from measurements in five (listed by Devreese, arXiv:cond-mat/0004497) and was half of it in CuCl (whose measured phonon we took from memory), and holes, edges of d or f bands and compounds of Pb, Bi or Po weren't tested."}, "notes": ["Spin–orbit coupling is left out. Where an edge is made of the levels of Sn or Se, other than s levels, it can change that carrier's mass severalfold, and the other values change with the mass.", "Masses are in electron masses, at the polar phonons' energy from each band edge, and α is the Fröhlich coupling. The model leaves out short-range forces, which can trap a carrier whatever its α.", "Here k is in the reciprocal vectors of the cell that is given.", "The remaining notes are on the crystal's structure and ground state.", "r²SCAN+rVV10 puts Cu's and Ag's filled d levels too high, so such a compound's gap is typically 0.6 to 1.1 eV too narrow, and can close."], "caution": "Some of these results are doubtful; see the notes after them.", "values": {"electron_frohlich_coupling": 0.699, "electron_polaron_binding_meV": 16, "electron_polaron_mass_m_e": 0.32, "hole_frohlich_coupling": 1.32, "hole_polaron_binding_meV": 31, "hole_polaron_mass_m_e": 0.98, "mean_longitudinal_polar_phonon_meV": 23}, "structure": {"cell": {"a": 6.273, "b": 6.442, "c": 6.338, "alpha": 60.68, "beta": 60.45, "gamma": 79.04}, "sites": [["Ba", "1a", 0, 0, 0], ["Cu", "1a", 0.1981, 0.6132, 0.6552], ["Cu", "1a", 0.7738, 0.3732, 0.4918], ["Sn", "1a", 0.4936, 0.4932, 0.0094], ["Se", "1a", 0.4927, 0.8483, 0.5853], ["S", "1a", 0.1379, 0.4909, 0.4174], ["S", "1a", 0.5048, 0.1598, 0.9288], ["S", "1a", 0.8502, 0.4955, 0.0648]], "relaxed_in": "r²SCAN+rVV10", "starting_structure": "a calculated one from the Open Quantum Materials Database"}, "ground_state": {"method": "r²SCAN+rVV10", "program": "dft", "energy_above_hull_meV_per_atom": 34, "magnetic_order": "none"}, "notes_on_the_results": {"notes": ["ε∞ is 7.03 and ε₀ is 10.7, and 1/ε∞ − 1/ε₀, as a mean over directions, is 0.0502. The longitudinal polar modes that screen most lie between 10 and 43 meV. One mean stands for them only roughly.", "Electrons, at Γ: the conductivity mass is 0.28, and α uses ⟨√m⟩² = 0.29. Summed over the polar modes, α is 0.70, and with a mean phonon of 23 meV the length √(ħ/2mω) is 24.1 Å. The polaron is bound by 16.1 meV, and its mass is 0.32.", "Holes, at Γ: the conductivity mass is 0.69, and α uses ⟨√m⟩² = 0.96. Summed over the polar modes, α is 1.32, and with a mean phonon of 23 meV the length √(ħ/2mω) is 13.1 Å. The polaron is bound by 31.2 meV, and its mass is 0.98. With the band's anisotropy, the coupling adds to the polaron's mass, to first order, as α = 1.91 would in a round band. By direction and band, the masses run from about 0.22 to 4.2 or more, so one mass stands for them only roughly. Another valley at the zone-boundary point k = (0, 0.5, 0), 0.05 eV further from the gap, is left out.", "Each band within 0.12 eV of an edge is calculated out to 0.4 Å⁻¹ from it, and interpolated smoothly between the calculated directions. The conductivity mass is from the carriers' mean squared speed in those bands, by Boltzmann's weights. Their kT is set to two fifths of the phonons' energy, so that a parabolic band's current would be carried at that energy.", "For the coupling and the range of masses, a band is taken as a parabola in each direction, which understates α and the polaron's mass where it flattens further out. Where it doesn't reach the phonons' energy, the parabola is fitted where it comes nearest to that, and is rough. In the coupling, a split-off band counts by its Boltzmann factor at 300 K, or is left out if it's over 0.04 eV away and flat in some direction. A polaron's mass is the conductivity mass times the factor that Feynman's whole solution gives for the ellipsoid that best fits its band.", "With so narrow a calculated gap, ε∞ and a light band's mass can be far off, and the polarons' values with them.", "The remaining notes are on the crystal's structure and ground state.", "The crystal's relaxation moved far from the starting structure."]}, "run_times": {"this_property": ["r²SCAN+rVV10 finite-difference Γ-point phonons with their ground state (8 atoms, 5×5×5 k-mesh): 3.3 min on 16 vCPUs (AMD EPYC).", "r²SCAN DFPT permittivity and Born charges with their ground state (8 atoms, 5×5×5 k-mesh, further k-points of its own for the field's response): 1.9 min on 16 vCPUs (AMD EPYC).", "r²SCAN+rVV10 single point with band energies (8 atoms, 4×4×4 k-mesh, bands at 189 k-points): 14 s on 16 vCPUs (AMD EPYC).", "r²SCAN+rVV10 single point with band energies, 3 runs (8 atoms, 4×4×4 k-mesh, bands at 44 k-points): 19 to 23 s each on 4 vCPUs (AMD EPYC), summing to 64 s.", "r²SCAN+rVV10 single point with band energies (8 atoms, 4×4×4 k-mesh, bands at 15 k-points): 30 s on 4 vCPUs (Intel Xeon).", "Together these used 92 vCPU-minutes."]}}